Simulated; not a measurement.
{"formula": "KSrFeCmO6", "space_group": "F-43m", "property": "relaxed structure and formation energy", "method": {"name": "r²SCAN+U (U = 2.5 eV on Fe)", "program": "dft", "known_error": "On oxides and halides with a U in our tests, it missed measured formation enthalpies by 0.03 eV per atom and volumes by 1% on average."}, "notes": ["DFT took every step of the relaxation. No distortion of lower symmetry was looked for, except any that an order of spins or orbitals brings, so the crystal may be unstable against one.", "The values with spin–orbit coupling rest on a further run, with no atom moved and the spins started along c. All the others leave it out. With Pa to Cm we haven't tested the coupling's effect on the formation energy against measurement, and it can differ much between functionals and between programs.", "The hull is built from a list of measured and predicted phases of these elements, in the same method. Most of those were relaxed by a learned potential and then loosely by DFT, which in a few left the potential's cell as it was.", "The energies of the metals with a U, and of O₂, F₂ and Cl₂, each have a shift that is fitted to measured formation enthalpies.", "The density takes Cm's mass number as 247.", "Our list of phases has no other structure of this formula, so none was compared.", "Nearly all the compounds of Cm from which the hull is built are copies of like elements' compounds, so a missing competing phase is likelier than usual.", "Curium has no stable isotope, so this crystal is radioactive.", "Its two gaps alone don't show whether spin–orbit coupling has inverted the bands.", "r²SCAN+U can choose the wrong magnetic order, or give one to a crystal that really has none."], "caution": "Some of these results are doubtful; see the notes after them.", "values": {"formation_energy_eV_per_atom": -2.257, "energy_above_hull_meV_per_atom": 78, "band_gap_eV": 0.0, "states_at_fermi_level_per_eV_per_atom": 0.04, "unenhanced_sommerfeld_coefficient_mJ_per_K2_per_mol_of_atoms": 0.09, "density_g_per_cm3": 6.6, "volume_Å3_per_atom": 13.23, "magnetic_order": "ferromagnetic", "kind_of_order_is_decided_in_this_method": true, "net_moment_μB_per_formula_unit": 9.0, "formation_energy_with_spin_orbit_eV_per_atom": -2.312, "band_gap_with_spin_orbit_eV": 0.31, "dimensions_of_bonding": 3, "is_polar": false, "nearest_neighbours_Å": {"Fe–O": 1.95, "Cm–O": 2.09, "K–O": 2.86, "Sr–O": 2.86}, "neighbours": {"K": "12 O at 2.86 Å [KO₁₂ cuboctahedron]", "Sr": "12 O at 2.86 Å [SrO₁₂ cuboctahedron]", "Fe": "6 O at 1.95 Å [FeO₆ octahedron]", "Cm": "6 O at 2.09 Å [CmO₆ octahedron]", "O": "1 Fe at 1.95 Å, 1 Cm at 2.09 Å, 2 K at 2.86 Å and 2 Sr at 2.86 Å"}, "shortest_distances_of_other_pairs_Å": {"K–Fe": 3.5, "K–Cm": 3.5, "Sr–Fe": 3.5, "Sr–Cm": 3.5}, "lowest_mixture_of_other_formulas": [{"formula": "Sr2FeO4", "space_group": "I4/mmm", "share_of_atoms": 0.35, "formation_energy_eV_per_atom": -2.517, "structure_is_from": "the Materials Project"}, {"formula": "CmO2", "space_group": "Fm-3m", "share_of_atoms": 0.3, "formation_energy_eV_per_atom": -3.125}, {"formula": "KFeO2", "space_group": "Pbca", "share_of_atoms": 0.2, "formation_energy_eV_per_atom": -1.802, "structure_is_from": "the Materials Project"}, {"formula": "KO2", "space_group": "Immm", "share_of_atoms": 0.15, "formation_energy_eV_per_atom": -1.043, "structure_is_by_analogy": true}], "energy_above_that_mixture_meV_per_atom": 78}, "structure": {"cell": {"a": 8.088}, "sites": [["K", "4a", 0, 0, 0], ["Sr", "4b", 0.5, 0.5, 0.5], ["Fe", "4c", 0.25, 0.25, 0.25], ["Cm", "4d", 0.75, 0.75, 0.75], ["O", "24g", 0.0085, 0.25, 0.25]], "relaxed_in": "r²SCAN+U (U = 2.5 eV on Fe)", "before_relaxation": {"source": "a guess, made by putting other elements into another crystal's structure, with its cell estimated from like compounds, by learned potentials and a fit to DFT's volumes", "space_group": "F-43m", "cell": {"a": 8.036}, "sites": [["K", "4a", 0, 0, 0], ["Sr", "4b", 0.5, 0.5, 0.5], ["Fe", "4c", 0.25, 0.25, 0.25], ["Cm", "4d", 0.75, 0.75, 0.75], ["O", "24g", 0.0211, 0.25, 0.25]]}}, "notes_on_the_results": {"notes": ["The states at the Fermi level are averaged over about 0.1 eV. Its bands overlap so little that this average may be what gives it most of them, so they and the Sommerfeld coefficient are only rough.", "Through its 12 O, Sr shares faces with 4 Fe and 4 Cm, and corners with 12 Sr. Through its 6 O, Fe shares faces with 4 Sr, and corners with 6 Cm. Through its 6 O, Cm shares faces with 4 Sr, and corners with 6 Fe. That count leaves out K.", "The formation energy is relative to bcc K, fcc Sr (ferromagnetic in r²SCAN, unlike the real metal; the moments lower that metal by about 8 meV per Sr atom), Fe's fitted energy, antiferromagnetic distorted double hcp Cm and O₂'s fitted energy.", "The relaxed crystal is itself among the listed phases, one built by analogy with a form of KSrCeFeO₆.", "The Fe ions lie on a symmetry axis and, by a rough count from the net moment, may have their d level partly filled, and no run started from a Jahn–Teller distortion that alternates from ion to ion. So r²SCAN+U could have missed a gap that needs such a distortion, or an order of the orbitals or charges.", "Occupations of the d shells' natural orbitals, out of 1 for each spin, with U = 2.5 eV on Fe: Fe, majority 0.99 × 3, 0.91 × 2 and minority 0.30 × 2, 0.12 × 3.", "The electrons with a U may settle in several states, and this is the lowest that a search found in this cell.", "Any gap is under 0.05 eV, as the valence and conduction bands touch or nearly do.", "The crystal comes out as a metal with its U, which suits insulators: a U favours moments, and an order of charges or orbitals that would open a gap can be missed."]}, "run_times": {"relaxation_and_ground_state": ["r²SCAN+U single point, 19 runs (spin-polarised): from 7 s (10 atoms, 4×4×4 k-mesh, light settings) to 60 s (10 atoms, 9×9×9 k-mesh) on 4 vCPUs, summing to 7.9 min.", "r²SCAN+U single point, 8 runs (spin-polarised): from 13 s (20 atoms, 64 k-points, light settings) to 78 s (40 atoms, 100 k-points) on 16 vCPUs, summing to 5.6 min.", "r²SCAN+U search for the lowest filling of the orbitals, 2 runs (10 atoms, spin-polarised, light settings): 5 s (16 k-points) and 19 s (3×3×3 k-mesh) on 4 vCPUs.", "r²SCAN+U relaxation, 3 runs (spin-polarised): from 72 s (10 atoms, 7×7×7 k-mesh, 8 steps) to 3.9 min (20 atoms, 150 k-points, 6 steps) on 16 vCPUs (Intel Xeon), summing to 8.2 min.", "r²SCAN+U single point with band energies, 2 runs (10 atoms, 9×9×9 k-mesh, spin-polarised): 33 s (bands at 73 k-points) and 72 s (bands at 200 k-points) on 16 vCPUs (Intel Xeon).", "r²SCAN+U single point with band energies, 2 runs (10 atoms, 9×9×9 k-mesh, spin-polarised): 29 s (bands at 2 k-points) and 30 s (bands at 3 k-points) on 4 vCPUs (AMD EPYC).", "r²SCAN+U single point with density of states (10 atoms, 5×5×5 k-mesh, 10×10×10 k-mesh for the density of states, spin-polarised): 19 s on 4 vCPUs (AMD EPYC).", "r²SCAN+U+SOC single point with density of states (10 atoms, 5×5×5 k-mesh, 10×10×10 k-mesh for the density of states): 2.2 min on 16 vCPUs (Intel Xeon).", "r²SCAN+U+SOC single point with band energies (10 atoms, 5×5×5 k-mesh, bands at 12 k-points): 78 s on 4 vCPUs (AMD EPYC).", "r²SCAN+U+SOC single point with band energies (10 atoms, 5×5×5 k-mesh, with a search for the band edges over many further k-points): 1.7 min on 16 vCPUs (Intel Xeon).", "Together these used 5.9 vCPU-hours."]}}